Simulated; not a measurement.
{"material": "amorphous Si₈₂Al₁₈ oxynitride with 73% N", "family": "silicate glasses and oxynitrides", "design": {"base": "Si", "second": "Al", "second_percent": 18, "third": null, "third_percent": 0, "fourth": null, "fourth_percent": 0, "nitrogen": 73}, "nominal_atomic_percent": {"Al": 7.5, "N": 42.57, "O": 15.75, "Si": 34.18}, "method": "One cell of this glass, which learned potentials quenched from the melt and DFT then relaxed. One cell's values scatter about the glass's. Springs kept the hot anions from pairing. So fast a quench leaves more disorder than a real glass has, and the composition may really crystallise or unmix. VASP then calculated the cells in r²SCAN+rVV10 at one k-point, without spin. A cell counts as relaxed if no force is over 0.15 eV/Å. A learned potential proposes how the ions follow a strain or a field, and directions in which it slides are pinned. That can leave one cell's modulus a fifth too high. The moduli are Voigt's averages, an upper bound. Neighbours are counted within 1.32 times the cation's usual distance to its three nearest anions, and their means are over the cations. The mean bond length averages each kind of bond's median. The formation energy is from the elements' crystals and molecules, whose runs had their own cutoff and k-meshes, with no correction. The electrons' responses are plain r²SCAN's. The spectrum is of independent electrons on a finer mesh, with the empty bands raised by HSE06's shift. Tauc's line is fitted where α is 30,000 to 200,000 per cm, and no gap is given where it ends well below the cells' lowest transitions. The index is at 633 nm, from ε∞ in a finite field, with that spectrum's dispersion.", "check_against_measurements": {"summary": "Against measurements on dense films and bulk glasses of oxides and oxynitrides, this method's mean error, and its root-mean-square error in a change, were: density 1% low and 5% (45 cases); Young's modulus 18% low and 21% (29 cases); index 1% high and 3% (34 cases); dielectric constant κ 3% low and 37% (76 cases); Tauc gap 13% low and 23% (31 cases, and 1 with no value). Over amorphous materials of all sorts, they were 1% high and 2% for 50 bond lengths, and 1% high and 13% for 53 coordination numbers. No formation energy or thermal conductivity was compared.", "properties": {"density": {"bar": "met", "least_change_taken_as_resolved": "12%"}, "Young's modulus": {"bar": "missed, with an error in a change of 21% (23% among films), against a bar of 11% and 64% for predicting no change", "least_change_taken_as_resolved": "26%"}, "refractive index": {"bar": "missed, with an error in a change of 4.1% among films, against a bar of 3.5% and 19% for predicting no change", "least_change_taken_as_resolved": "7%"}, "dielectric constant κ": {"bar": "missed, with an error in a change of 37% (45% among films), against a bar of 15% and 90% for predicting no change", "least_change_taken_as_resolved": "45%"}, "Tauc gap": {"bar": "missed, with an error in a change of 23%, against a bar of 9% and 39% for predicting no change", "least_change_taken_as_resolved": "26%"}, "mean bond length": {"bar": "missed, with an error in a change of 2.7% among films, against a bar of 2% and 22% for predicting no change", "least_change_taken_as_resolved": "4%"}, "mean coordination number": {"bar": "missed, with an error in a change of 13% (15% among films), against a bar of 10% and 69% for predicting no change", "least_change_taken_as_resolved": "17%"}}}, "atoms_in_the_cell": {"Al": 8, "N": 44, "O": 16, "Si": 35}, "density_g_per_cm3": 2.93, "youngs_modulus_gpa": 204.999, "mean_coordination": 3.977, "mean_bond_length_angstrom": 1.742, "formation_energy_ev_per_atom": -1.565, "static_dielectric_constant": 7.404, "refractive_index": 1.909, "tauc_gap_ev": 4.764, "bulk_modulus_gpa": 137.383, "shear_modulus_gpa": 81.914, "electronic_dielectric_constant": 3.554, "hse06_gap_between_levels_at_gamma_ev": 4.454, "failures": [], "structure_from_the_learned_potential": {"cubic_cell_side_angstrom": 10.562, "positions_angstrom": {"Al": [[7.37, 4.531, 2.155], [7.045, 2.679, 5.439], [8.401, 1.253, 3.189], [3.913, 6.895, 1.987], [1.199, 5.075, 3.218], [9.342, 0.884, 6.173], [7.727, 7.055, 5.995], [2.781, 1.645, 9.593]], "N": [[5.973, 6.623, 6.071], [2.245, 2.899, 5.76], [7.33, 10.502, 2.382], [6.154, 0.364, 7.734], [7.012, 2.427, 9.293], [7.574, 8.619, 7.081], [2.964, 5.089, 2.231], [0.134, 7.863, 5.707], [4.326, 2.207, 8.768], [2.541, 5.238, 10.071], [5.436, 1.562, 0.854], [9.06, 1.11, 7.946], [9.342, 8.534, 0.879], [4.713, 6.785, 0.254], [4.254, 4.649, 4.774], [0.23, 6.825, 2.671], [0.088, 4.794, 6.864], [8.116, 1.247, 4.949], [0.239, 10.421, 9.828], [8.754, 6.16, 4.69], [8.196, 3.894, 6.237], [7.274, 7.504, 9.821], [5.362, 9.438, 0.388], [2.804, 2.589, 0.722], [5.092, 9.202, 5.771], [3.0, 8.43, 1.796], [2.924, 10.376, 9.97], [3.422, 0.213, 2.227], [8.22, 3.28, 1.146], [4.131, 2.688, 3.292], [0.538, 0.424, 5.953], [10.495, 3.98, 4.266], [0.487, 4.24, 1.512], [7.82, 10.528, 10.142], [9.933, 2.419, 10.185], [8.482, 5.867, 1.424], [5.12, 8.202, 8.31], [8.906, 6.451, 7.459], [3.392, 0.665, 6.666], [1.387, 1.784, 8.295], [2.386, 9.394, 4.743], [1.775, 5.62, 4.871], [4.232, 7.124, 3.877], [5.27, 2.39, 5.946]], "O": [[5.7, 4.952, 2.387], [9.511, 8.569, 8.87], [0.819, 9.657, 2.596], [9.914, 1.646, 2.418], [6.908, 8.297, 4.343], [4.756, 5.517, 8.366], [9.21, 8.601, 3.46], [5.14, 4.118, 10.484], [3.457, 6.82, 6.498], [7.722, 3.742, 3.772], [8.677, 4.426, 9.021], [1.19, 6.725, 8.055], [1.653, 9.244, 7.57], [0.07, 6.244, 10.406], [1.785, 8.065, 9.978], [6.972, 7.884, 1.921]], "Si": [[8.01, 7.35, 0.787], [7.512, 0.904, 8.683], [7.527, 8.947, 2.999], [10.138, 5.734, 1.282], [10.465, 1.334, 8.997], [0.066, 6.538, 6.947], [9.333, 9.625, 10.11], [6.494, 0.111, 0.815], [3.647, 9.938, 5.683], [3.923, 1.785, 1.853], [5.571, 8.006, 9.988], [2.446, 9.551, 2.953], [9.897, 2.791, 1.299], [9.953, 7.208, 4.261], [1.8, 1.471, 6.676], [4.316, 5.407, 9.924], [6.036, 9.286, 7.267], [8.369, 3.167, 10.007], [1.062, 9.347, 6.016], [3.395, 6.085, 5.028], [3.914, 3.012, 5.067], [2.243, 4.184, 0.879], [10.394, 8.493, 2.166], [9.015, 4.675, 7.471], [8.219, 7.759, 8.39], [4.857, 6.765, 7.351], [1.059, 4.208, 5.561], [4.848, 1.48, 7.343], [5.441, 7.729, 4.872], [1.468, 6.525, 9.621], [1.652, 9.527, 9.253], [4.366, 4.383, 3.087], [8.924, 4.431, 4.743], [5.443, 2.588, 9.984], [3.675, 9.709, 0.808]]}}, "structure_relaxed_by_dft": {"cubic_cell_side_angstrom": 10.548, "positions_angstrom": {"Al": [[7.354, 4.52, 2.167], [7.035, 2.682, 5.41], [8.402, 1.233, 3.184], [3.891, 6.892, 1.975], [1.194, 5.065, 3.21], [9.33, 0.884, 6.164], [7.713, 7.056, 5.975], [2.781, 1.645, 9.584]], "N": [[5.96, 6.614, 6.06], [2.241, 2.904, 5.751], [7.323, 10.483, 2.378], [6.153, 0.374, 7.718], [7.009, 2.425, 9.288], [7.571, 8.611, 7.068], [2.953, 5.088, 2.225], [0.132, 7.864, 5.7], [4.322, 2.213, 8.758], [2.535, 5.211, 10.046], [5.421, 1.552, 0.848], [9.057, 1.115, 7.938], [9.325, 8.518, 0.882], [4.691, 6.771, 0.248], [4.228, 4.655, 4.765], [0.23, 6.818, 2.666], [0.086, 4.775, 6.861], [8.101, 1.24, 4.943], [0.242, 10.398, 9.818], [8.741, 6.161, 4.679], [8.18, 3.887, 6.236], [7.263, 7.483, 9.808], [5.35, 9.415, 0.393], [2.802, 2.58, 0.723], [5.094, 9.202, 5.752], [2.965, 8.42, 1.786], [2.923, 10.368, 9.954], [3.424, 0.212, 2.228], [8.213, 3.27, 1.165], [4.135, 2.689, 3.286], [0.543, 0.437, 5.947], [10.469, 3.987, 4.251], [0.494, 4.228, 1.511], [7.804, 10.5, 10.123], [9.916, 2.409, 10.18], [8.477, 5.848, 1.43], [5.117, 8.194, 8.297], [8.895, 6.438, 7.445], [3.394, 0.673, 6.659], [1.392, 1.781, 8.294], [2.386, 9.39, 4.736], [1.757, 5.629, 4.862], [4.224, 7.121, 3.861], [5.266, 2.401, 5.937]], "O": [[5.689, 4.952, 2.379], [9.507, 8.545, 8.862], [0.806, 9.655, 2.615], [9.919, 1.63, 2.422], [6.913, 8.267, 4.344], [4.742, 5.506, 8.346], [9.196, 8.593, 3.461], [5.142, 4.113, 10.469], [3.448, 6.837, 6.486], [7.678, 3.743, 3.791], [8.66, 4.428, 9.023], [1.194, 6.707, 8.034], [1.659, 9.233, 7.565], [0.076, 6.235, 10.39], [1.804, 8.044, 9.958], [6.96, 7.867, 1.923]], "Si": [[7.997, 7.328, 0.79], [7.511, 0.905, 8.673], [7.521, 8.932, 3.0], [10.129, 5.719, 1.275], [10.457, 1.329, 8.992], [0.069, 6.523, 6.928], [9.32, 9.607, 10.098], [6.485, 0.1, 0.816], [3.652, 9.941, 5.665], [3.925, 1.782, 1.85], [5.561, 7.986, 9.976], [2.437, 9.548, 2.954], [9.888, 2.778, 1.304], [9.955, 7.192, 4.255], [1.805, 1.477, 6.671], [4.305, 5.391, 9.904], [6.032, 9.283, 7.253], [8.36, 3.167, 10.008], [1.062, 9.344, 6.016], [3.377, 6.096, 5.019], [3.908, 3.014, 5.061], [2.241, 4.173, 0.875], [10.384, 8.486, 2.159], [9.0, 4.666, 7.468], [8.21, 7.745, 8.376], [4.848, 6.759, 7.338], [1.05, 4.203, 5.55], [4.845, 1.491, 7.33], [5.428, 7.724, 4.862], [1.473, 6.508, 9.598], [1.654, 9.509, 9.241], [4.358, 4.387, 3.081], [8.901, 4.432, 4.744], [5.443, 2.581, 9.973], [3.664, 9.693, 0.803]]}}, "run_times": ["melt and quench on the learned potential PET-MAD-S 1.6 (with VASP's single points, to correct its pressure), 6 runs (101 to 103 atoms): 4,833 to 8,122 s each on 4 vCPUs (AMD EPYC).", "r²SCAN+rVV10 relaxation in VASP, 6 runs (101 to 103 atoms): 198 to 367 s each on 16 vCPUs (AMD EPYC, Intel Xeon).", "r²SCAN response to a field in VASP, 4 runs (101 to 103 atoms): 433 to 1,131 s each on 16 vCPUs (AMD EPYC, Intel Xeon).", "r²SCAN+rVV10 force constants in VASP, 4 runs (101 to 103 atoms): 689 to 1,226 s each on 16 vCPUs (AMD EPYC).", "r²SCAN+rVV10 elastic constants in VASP, 6 runs (101 to 103 atoms): 471 to 1,103 s each on 16 vCPUs (AMD EPYC, Intel Xeon).", "HSE06 levels in VASP, 4 runs (101 to 103 atoms): 82 to 109 s each on 16 vCPUs (AMD EPYC, Intel Xeon).", "r²SCAN optical spectrum in VASP, 4 runs (101 to 103 atoms): 310 to 674 s each on 16 vCPUs (AMD EPYC, Intel Xeon)."]}